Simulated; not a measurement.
{"formula": "Ba2ZnAl4Si3", "space_group": "P-4m2", "property": "Bader charges", "method": {"name": "r²SCAN, with Bader's analysis of the density", "program": "our DFT code", "known_error": "In our tests on over 100 crystals, our DFT code's and VASP's mean charges of an element differed by 0.01 e in the median, and by about 0.3 e at most, in perchlorates, where our DFT code's match a calculation with all the electrons."}, "notes": ["Sites are numbered by element in the order of the structure's list, and are given only where an element's atoms differ by 0.05 e or more.", "A Bader charge is not an oxidation state: in a salt it's usually smaller, and in an alloy it also counts how the atoms share the space.", "Our own script averages the atoms' charges, and gives any maximum of the density on a bond between two like atoms of a non-metal or metalloid to those atoms.", "Electrons between the atoms, as in an electride, count as an atom's unless the density has a maximum there."], "structure": {"cell": {"a": 4.596, "c": 10.339}, "sites": [["Ba", "2g", 0, 0.5, 0.243], ["Zn", "1a", 0, 0, 0], ["Al", "1c", 0.5, 0.5, 0.5], ["Al", "1d", 0, 0, 0.5], ["Al", "2g", 0, 0.5, 0.878], ["Si", "1b", 0.5, 0.5, 0], ["Si", "2g", 0, 0.5, 0.6216]], "relaxed_in": "r²SCAN", "starting_structure": "a calculated one from the Alexandria database"}, "values": {"mean_charges_e": {"Ba": 1.18, "Zn": -0.88, "Al": 1.18, "Si": -2.07}, "charges_of_unlike_sites_e": {"Al1": 1.31, "Al2": 1.32, "Al3": 1.05, "Si1": -1.68, "Si2": -2.26}, "mean_basin_volumes_Å3": {"Ba": 25.5, "Zn": 22.3, "Al": 12.5, "Si": 31.7}}, "ground_state": {"method": "r²SCAN", "program": "our DFT code", "energy_above_hull_meV_per_atom": 73, "magnetic_order": "none"}, "run_times": {"this_property": ["Our DFT code, r²SCAN single point with Bader charges (10 atoms, 384 k-points): 24 s on 4 vCPUs (AMD EPYC)."]}}